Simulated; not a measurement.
{"material": "amorphous Hf₀.₈P₀.₂O₁.₈N₀.₂ on monolayer MoS₂", "family": "amorphous insulators on monolayer channels", "design": {"channel": "MoS2", "host": "Hf", "guest": "P", "share": 0.2, "nitrogen": 0.1}, "what": "one cell of amorphous Hf₀.₈P₀.₂O₁.₈N₀.₂", "formula": "Hf28N7O63P7", "method": "Quenched from the melt with the learned potential PET-MAD, which also gave the vibrations, and relaxed with its cell in r²SCAN (our DFT code). The gap with vibrations is from one snapshot, so its difference from the gap at rest is noisy. A gap is at Γ. It passes over one filled level for every 20 anions, and up to as many empty ones that are spread over fewer than ten atoms. The optical permittivity is from r²SCAN in VASP.", "check_against_measurements": {"summary": "This method failed its check, against 20 barriers for holes by photoemission on MoS₂ and WS₂ of one or more layers. A change of insulator was 1.31 eV off (root mean square), where 0.5 was allowed and predicting no change gives 1.28. The values were 1.0 eV off, and the worst, one each of TiO₂ and ZnO, 2.5 eV. Three changes of channel on silica were 0.95 eV off, against 0.57. Six conduction edges by internal photoemission were from 0.4 eV too low to 1.4 eV too high. These figures are from before hydrogen was tethered to the anions in the melt. The channel's gap, which the barrier for electrons subtracts, is unchecked, as are the density, the permittivity and the bonds.", "properties": {}}, "caveats": ["By our own rule, a cell is partly crystallised if its cations' strongest Bragg peak is over half a perfect crystal's. Glassy ones have 0.15 to 0.4 of it, and some lie between.", "The hybrid's gaps of these glasses can miss those of real films by about 2 eV either way. Silica's is 9.9 eV against a measured 8.9 (Afanas'ev and Stesmans, 2000)."], "quench_ps": 13.8, "partly_crystallised": false, "density_g_cm3": 7.414, "optical_permittivity_zz": 3.78, "gap_ev": {"r2scan": 4.52, "hse06": 5.581, "dielectric_dependent_pbe0": 6.475, "dielectric_dependent_pbe0_with_vibrations": 6.11}, "cations": {"Hf": {"anions_around": 6.143, "median_bond_angstrom": 2.094}, "P": {"anions_around": 4.0, "median_bond_angstrom": 1.56}}, "largest_force_left_ev_angstrom": 0.051, "structure_from_learned_potential": {"lattice_angstrom": [[11.204, 0.0, 0.0], [0.0, 11.204, 0.0], [0.0, 0.0, 11.204]], "sites_fractional": [["O", 0.7889, 0.9805, 0.7613], ["Hf", 0.6432, 0.3758, 0.9461], ["Hf", 0.8819, 0.8495, 0.842], ["O", 0.9469, 0.459, 0.6265], ["Hf", 0.8525, 0.7309, 0.5369], ["O", 0.8987, 0.856, 0.2481], ["N", 0.9578, 0.2631, 0.034], ["Hf", 0.5749, 0.2205, 0.5514], ["O", 0.1485, 0.8495, 0.9797], ["O", 0.4639, 0.5997, 0.2005], ["Hf", 0.3881, 0.2267, 0.7594], ["O", 0.7277, 0.5064, 0.8535], ["O", 0.1143, 0.5585, 0.2867], ["Hf", 0.4053, 0.9172, 0.6413], ["O", 0.0382, 0.6975, 0.5128], ["O", 0.6135, 0.9038, 0.3162], ["O", 0.2198, 0.4828, 0.5307], ["O", 0.9053, 0.7017, 0.7152], ["O", 0.4393, 0.5706, 0.4294], ["Hf", 0.8726, 0.7303, 0.1127], ["O", 0.0811, 0.5063, 0.8518], ["O", 0.4048, 0.3065, 0.5994], ["Hf", 0.1146, 0.8266, 0.6352], ["O", 0.6908, 0.091, 0.2026], ["O", 0.5176, 0.8351, 0.5114], ["N", 0.2517, 0.8722, 0.5326], ["O", 0.7073, 0.7802, 0.129], ["P", 0.9034, 0.2345, 0.9006], ["O", 0.4337, 0.8562, 0.0824], ["O", 0.901, 0.0788, 0.4248], ["O", 0.3158, 0.6102, 0.8726], ["Hf", 0.1257, 0.3281, 0.8246], ["P", 0.0922, 0.2263, 0.0706], ["P", 0.6281, 0.8309, 0.4345], ["O", 0.5027, 0.8143, 0.7503], ["O", 0.9219, 0.3529, 0.8288], ["O", 0.864, 0.3002, 0.2787], ["O", 0.4828, 0.4238, 0.9962], ["P", 0.3653, 0.9757, 0.0876], ["O", 0.2532, 0.9507, 0.1644], ["Hf", 0.3161, 0.33, 0.4423], ["O", 0.1811, 0.2974, 0.9976], ["O", 0.1733, 0.6798, 0.7223], ["O", 0.8498, 0.5646, 0.1581], ["N", 0.4773, 0.0844, 0.6833], ["O", 0.4684, 0.2285, 0.3958], ["Hf", 0.1514, 0.6755, 0.9241], ["Hf", 0.5984, 0.5456, 0.5164], ["O", 0.2483, 0.7349, 0.2882], ["O", 0.6406, 0.3831, 0.5622], ["Hf", 0.2991, 0.5484, 0.6953], ["Hf", 0.0541, 0.5352, 0.4523], ["O", 0.1005, 0.3001, 0.6496], ["O", 0.2656, 0.9134, 0.7555], ["Hf", 0.7969, 0.9858, 0.3103], ["P", 0.9815, 0.3274, 0.5889], ["O", 0.8998, 0.2236, 0.6033], ["Hf", 0.1718, 0.0021, 0.8724], ["O", 0.3763, 0.4164, 0.2908], ["O", 0.703, 0.158, 0.6609], ["Hf", 0.8206, 0.0411, 0.584], ["P", 0.1682, 0.6594, 0.2065], ["O", 0.6655, 0.7003, 0.4096], ["N", 0.7658, 0.2068, 0.9265], ["O", 0.6627, 0.1043, 0.4407], ["Hf", 0.0345, 0.1736, 0.3456], ["Hf", 0.7847, 0.4638, 0.2813], ["O", 0.9155, 0.8954, 0.0142], ["N", 0.75, 0.8868, 0.4889], ["Hf", 0.5966, 0.6721, 0.7763], ["O", 0.5326, 0.6628, 0.9508], ["O", 0.1089, 0.0899, 0.0422], ["Hf", 0.0504, 0.9391, 0.143], ["Hf", 0.8032, 0.2125, 0.1347], ["O", 0.7047, 0.6482, 0.6285], ["Hf", 0.5972, 0.8252, 0.0077], ["Hf", 0.9054, 0.5442, 0.808], ["Hf", 0.6424, 0.0938, 0.8183], ["O", 0.9456, 0.8918, 0.5811], ["O", 0.9282, 0.0805, 0.1978], ["O", 0.1124, 0.2506, 0.2013], ["O", 0.2884, 0.3923, 0.7801], ["Hf", 0.2539, 0.9055, 0.3593], ["O", 0.0402, 0.9134, 0.7832], ["O", 0.4771, 0.57, 0.6683], ["Hf", 0.4021, 0.5714, 0.0306], ["O", 0.8696, 0.564, 0.417], ["N", 0.61, 0.4732, 0.3314], ["O", 0.2284, 0.1659, 0.803], ["O", 0.3334, 0.0212, 0.9643], ["Hf", 0.5283, 0.0843, 0.3068], ["O", 0.4423, 0.072, 0.1475], ["O", 0.6126, 0.9879, 0.9515], ["O", 0.5431, 0.2508, 0.8509], ["O", 0.7073, 0.3643, 0.1118], ["O", 0.7197, 0.7687, 0.8722], ["O", 0.104, 0.9995, 0.3178], ["O", 0.0614, 0.7439, 0.1711], ["P", 0.4753, 0.5135, 0.3061], ["O", 0.3983, 0.996, 0.3767], ["O", 0.9507, 0.6745, 0.9385], ["O", 0.0091, 0.3466, 0.4526], ["O", 0.1961, 0.2112, 0.4187], ["O", 0.9956, 0.1539, 0.8396], ["N", 0.222, 0.6095, 0.0859]]}, "structure_after_r2scan": {"lattice_angstrom": [[11.242, 0.109, -0.043], [0.109, 10.896, -0.347], [-0.043, -0.347, 11.569]], "sites_fractional": [["O", 0.8071, 0.9902, 0.7647], ["Hf", 0.6449, 0.3875, 0.9481], ["Hf", 0.8875, 0.8527, 0.8497], ["O", 0.9287, 0.4561, 0.6427], ["Hf", 0.8582, 0.7212, 0.5416], ["O", 0.8917, 0.8558, 0.2464], ["N", 0.9505, 0.2591, 0.0483], ["Hf", 0.5714, 0.2102, 0.541], ["O", 0.1405, 0.8549, 0.9772], ["O", 0.4548, 0.5965, 0.2058], ["Hf", 0.3952, 0.2348, 0.7553], ["O", 0.7282, 0.509, 0.851], ["O", 0.1009, 0.5518, 0.2706], ["Hf", 0.4078, 0.915, 0.6433], ["O", 0.0438, 0.6827, 0.5188], ["O", 0.6243, 0.8898, 0.3223], ["O", 0.2197, 0.4803, 0.5249], ["O", 0.9073, 0.7052, 0.7183], ["O", 0.4393, 0.5886, 0.4297], ["Hf", 0.8574, 0.7399, 0.1084], ["O", 0.083, 0.5172, 0.8459], ["O", 0.4017, 0.3097, 0.5971], ["Hf", 0.1262, 0.8268, 0.6388], ["O", 0.6893, 0.0845, 0.1985], ["O", 0.5325, 0.8444, 0.5172], ["N", 0.2578, 0.8702, 0.5313], ["O", 0.6969, 0.8097, 0.1045], ["P", 0.9099, 0.2388, 0.9138], ["O", 0.4113, 0.8093, 0.0497], ["O", 0.9041, 0.0864, 0.4332], ["O", 0.318, 0.6182, 0.876], ["Hf", 0.1336, 0.3309, 0.8357], ["P", 0.0877, 0.2367, 0.0849], ["P", 0.6414, 0.8314, 0.4411], ["O", 0.4989, 0.8134, 0.7537], ["O", 0.9349, 0.3608, 0.8556], ["O", 0.853, 0.3057, 0.2791], ["O", 0.4855, 0.4385, 0.9962], ["P", 0.3565, 0.9398, 0.0821], ["O", 0.2534, 0.9303, 0.1656], ["Hf", 0.3173, 0.3246, 0.4417], ["O", 0.1646, 0.3135, 0.0111], ["O", 0.1839, 0.6788, 0.717], ["O", 0.826, 0.58, 0.1633], ["N", 0.477, 0.0875, 0.6722], ["O", 0.4598, 0.214, 0.3911], ["Hf", 0.155, 0.6723, 0.9284], ["Hf", 0.5954, 0.5441, 0.5154], ["O", 0.2344, 0.7253, 0.2891], ["O", 0.6357, 0.3762, 0.5531], ["Hf", 0.3017, 0.544, 0.6912], ["Hf", 0.0593, 0.526, 0.4358], ["O", 0.1024, 0.3127, 0.6619], ["O", 0.2616, 0.9248, 0.7498], ["Hf", 0.7964, 0.9951, 0.3168], ["P", 0.9813, 0.3288, 0.6033], ["O", 0.9101, 0.2185, 0.6269], ["Hf", 0.1695, 0.0094, 0.8768], ["O", 0.3683, 0.4181, 0.3011], ["O", 0.7008, 0.1372, 0.6388], ["Hf", 0.8491, 0.0363, 0.5934], ["P", 0.1589, 0.6522, 0.1986], ["O", 0.6784, 0.6936, 0.421], ["N", 0.7715, 0.2117, 0.9221], ["O", 0.6577, 0.1041, 0.4181], ["Hf", 0.0311, 0.1745, 0.3472], ["Hf", 0.7721, 0.4715, 0.2778], ["O", 0.9136, 0.9086, 0.0193], ["N", 0.7634, 0.8888, 0.4931], ["Hf", 0.6012, 0.6684, 0.7728], ["O", 0.5484, 0.6616, 0.9398], ["O", 0.116, 0.0962, 0.0565], ["Hf", 0.0507, 0.9396, 0.14], ["Hf", 0.7959, 0.21, 0.1362], ["O", 0.7091, 0.6408, 0.629], ["Hf", 0.5874, 0.8454, 0.985], ["Hf", 0.9017, 0.5475, 0.8085], ["Hf", 0.6571, 0.1028, 0.8042], ["O", 0.963, 0.888, 0.5803], ["O", 0.9263, 0.0842, 0.208], ["O", 0.1041, 0.2658, 0.2132], ["O", 0.2906, 0.3977, 0.7846], ["Hf", 0.2493, 0.8989, 0.3633], ["O", 0.0419, 0.913, 0.787], ["O", 0.4777, 0.5693, 0.6636], ["Hf", 0.4094, 0.598, 0.032], ["O", 0.8753, 0.5572, 0.4177], ["N", 0.6009, 0.4693, 0.3324], ["O", 0.2442, 0.1727, 0.8197], ["O", 0.3254, 0.0039, 0.9737], ["Hf", 0.5269, 0.0656, 0.298], ["O", 0.4643, 0.0081, 0.1354], ["O", 0.5937, 0.0068, 0.9221], ["O", 0.5541, 0.2673, 0.8357], ["O", 0.7029, 0.3673, 0.1122], ["O", 0.7166, 0.7867, 0.8608], ["O", 0.1036, 0.998, 0.3139], ["O", 0.0561, 0.741, 0.159], ["P", 0.4667, 0.5173, 0.3103], ["O", 0.3994, 0.9758, 0.3614], ["O", 0.9373, 0.6799, 0.941], ["O", 0.0015, 0.3398, 0.4701], ["O", 0.1935, 0.2084, 0.4183], ["O", 0.0102, 0.1573, 0.8537], ["N", 0.2226, 0.6047, 0.0817]]}, "run_times": ["r²SCAN and HSE06 on the channel in our DFT code, 2 runs (3 to 12 atoms): 8 to 30 s each on 16 vCPUs (AMD EPYC, Intel Xeon).", "melt, quench and vibrations of the glass with PET-MAD, 6 runs (105 atoms): 2,264 to 3,047 s each on 4 vCPUs (AMD EPYC).", "r²SCAN relaxation of the glass in our DFT code, 6 runs (105 atoms): 192 to 1,246 s each on 16 vCPUs (AMD EPYC, Intel Xeon).", "levels of the glass in our DFT code, once with HSE06 and twice with dielectric-dependent PBE0, 6 runs (105 atoms): 442 to 782 s each on 16 vCPUs (AMD EPYC).", "melt and quench of the film with PET-MAD, 16 runs (126 atoms): 1,918 to 2,614 s each on 4 vCPUs (AMD EPYC).", "relaxation of the sheet on the film with PET-MAD and D3, 16 runs (162 atoms): 394 to 1,033 s each on 4 vCPUs (AMD EPYC, Intel Xeon).", "r²SCAN+rVV10 relaxation of the stack in our DFT code, 16 runs (162 atoms): 95 to 273 s each on 16 vCPUs (AMD EPYC)."]}